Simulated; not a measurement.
{"formula": "BiAlO3", "space_group": "R3m", "property": "Seebeck coefficient against doping and temperature", "of": {"carriers": "holes"}, "method": {"name": "Boltzmann equation at a constant relaxation time, on r²SCAN's bands with spin–orbit coupling", "program": "The DFT code and BoltzTraP2 26.3.1", "known_error": "In our only tests with gaps over 1 eV in r²SCAN, on three oxides and TiCoSb, whose gaps reach 2.2 eV, it fell short of all 14 measured coefficients, typically by a third."}, "notes": ["BoltzTraP2 interpolated the bands from 583 k-points that symmetry leaves distinct, and misses further points near the edges by about 1 meV.", "Each mass is that of one parabolic band with as many holes and the same conductivity or Seebeck coefficient.", "The values without an axis are for grains of all orientations side by side.", "While one sign of carrier conducts, the coefficient depends on how the relaxation time changes with energy, and not on its length. The second set of values has scattering in proportion to the density of states, which in doped crystals missed measurements by more, nearly always falling short, and sometimes had the wrong sign.", "Doping only moves the Fermi level in the static crystal's bands, which is crude at 10²¹ per cm³. Phonon drag and polarons are left out, and whether the crystal can be so doped or so heated isn't calculated.", "The remaining notes are on the crystal's structure and ground state.", "A measured crystal that otherwise matches it is reported with a distortion to a lower symmetry, which the calculated one lacks.", "The measured crystal that matches it was made under high pressure, and may be only metastable at normal pressure.", "With spin–orbit coupling a gap in r²SCAN is usually too narrow, so it needn't be nearer the real one than the gap without."], "caution": "The crystal's structure or ground state is in some doubt; see the notes after the results.", "values": {"net_doping_per_cm3": [1e+18, 1e+19, 1e+20, 1e+21], "seebeck_coefficient_microvolt_per_K": {"300 K": [548, 352, 170, 71], "600 K": [677, 480, 291, 167], "900 K": [787, 590, 397, 236]}, "seebeck_coefficient_with_scattering_by_density_of_states_microvolt_per_K": {"300 K": [488, 292, 116, 8], "600 K": [582, 385, 194, 46], "900 K": [652, 454, 260, 97]}, "seebeck_coefficient_by_axis_microvolt_per_K": {"a": {"300 K": [548, 351, 168, 66], "600 K": [672, 474, 286, 163], "900 K": [783, 585, 392, 234]}, "c": {"300 K": [552, 356, 175, 85], "600 K": [693, 496, 308, 178], "900 K": [801, 603, 410, 242]}}, "conductivity_over_relaxation_time_1e18_per_ohm_m_s": {"300 K": [0.018, 0.17, 1.7, 13], "600 K": [0.015, 0.15, 1.5, 13], "900 K": [0.014, 0.14, 1.4, 13]}, "conductivity_over_relaxation_time_by_axis_1e18_per_ohm_m_s": {"a": {"300 K": [0.021, 0.2, 1.9, 14], "600 K": [0.017, 0.17, 1.7, 14], "900 K": [0.015, 0.15, 1.5, 14]}, "c": {"300 K": [0.012, 0.11, 1.1, 10], "600 K": [0.011, 0.11, 1.1, 10], "900 K": [0.011, 0.11, 1.1, 10]}}, "fermi_level_below_the_valence_band_top_eV": {"300 K": [-0.1, -0.04, 0.04, 0.19], "600 K": [-0.26, -0.14, -0.02, 0.15], "900 K": [-0.47, -0.29, -0.1, 0.11]}, "conductivity_mass_in_electron_masses": {"300 K": [1.6, 1.6, 1.7, 2.2], "600 K": [1.9, 1.9, 1.9, 2.2], "900 K": [2.0, 2.0, 2.1, 2.2]}, "seebeck_mass_in_electron_masses": {"300 K": [1.5, 1.5, 1.6, 2.5], "600 K": [2.1, 2.1, 2.2, 3.6], "900 K": [3.2, 3.3, 3.4, 4.3]}, "highest_power_factor_over_relaxation_time_1e10_W_per_m_K2_s": {"300 K": 6.5, "600 K": 36, "900 K": 72}, "doping_at_that_power_factor_per_cm3": {"300 K": 1e+21, "600 K": 1e+21, "900 K": 1e+21}, "seebeck_coefficient_at_that_power_factor_microvolt_per_K": {"300 K": 71, "600 K": 167, "900 K": 236}, "with_a_coefficient_of_at_least_100_microvolt_per_K": {"highest_power_factor_over_relaxation_time_1e10_W_per_m_K2_s": {"300 K": 5.0}, "doping_at_that_power_factor_per_cm3": {"300 K": 2e+20}, "seebeck_coefficient_at_that_power_factor_microvolt_per_K": {"300 K": 126}}, "gap_of_these_bands_eV": 2.86}, "structure": {"cell": {"a": 5.375, "c": 6.728}, "sites": [["Bi", "3a", 0, 0, 0], ["Al", "3a", 0, 0, 0.4416], ["O", "9b", 0.161, 0.839, 0.2483]], "relaxed_in": "r²SCAN", "starting_structure": "a calculated one from the Open Quantum Materials Database"}, "ground_state": {"method": "r²SCAN", "program": "dft", "energy_above_hull_meV_per_atom": 57, "magnetic_order": "none"}, "notes_on_the_results": {"notes": ["The bands have a gap of 2.86 eV, against a gap of 3.21 eV without spin–orbit coupling.", "Within 0.3 eV of their top, the valence bands have maxima at the zone-boundary point k = (0, 0, 1.5) (one valley) and at the zone-boundary point k = (0, 0, 1.5) (one valley, 0.30 eV lower). Here k is in the reciprocal axes of the conventional cell. Valleys with a barrier of under 15 meV between them count as one.", "The highest power factor is sought among the dopings of 10¹⁷ to 10²¹ per cm³ that give the coefficient the carriers' own sign, and leave the Fermi level within 0.5 eV of the gap. At 300, 600 and 900 K it is still rising at one of those limits. At 300 K its coefficient is under 100 μV/K in size, so the carriers' own conduction of heat would leave a poor thermoelectric.", "The remaining notes are on the crystal's structure and ground state.", "The crystal's relaxation began in space group Cm with 5 atoms in the primitive cell, and ended within 0.03 Å of the higher symmetry of space group R3m.", "Another structure of this formula, one built by analogy with a form of BiGaO₃, in space group Pcca, lies 10 meV per atom below the crystal.", "Without spin–orbit coupling, a wide gap in r²SCAN of an oxide of Bi is typically within about 10% of the measured edge of absorption."]}, "run_times": {"this_property": ["r²SCAN+SOC single point with band energies, 3 runs (5 atoms, 144 k-points): from 8 s (bands at 162 k-points) to 12 s (bands at 265 k-points) on 16 vCPUs (AMD EPYC), summing to 30 s.", "BoltzTraP2, band interpolation and Boltzmann transport (5 atoms, 8 bands, 583 irreducible k-points): 15 s on 4 vCPUs (AMD EPYC).", "BoltzTraP2, band interpolation and search for valleys (5 atoms, 8 bands, 583 irreducible k-points): 11 s on 4 vCPUs (AMD EPYC).", "Together these used 9.7 vCPU-minutes."]}}